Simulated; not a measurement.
{"formula": "ScMgRh2Ga2", "space_group": "P-3m1", "property": "plasma frequency and Fermi velocity", "method": {"name": "r²SCAN", "program": "The DFT code and BoltzTraP2 26.3.1", "known_error": "In our tests on 28 metals, its plasma frequencies missed the measured ones by 13% in the median and were mostly too high, most of all in the magnets Fe and FeSn, at 1.7 and 2.6 times the measured."}, "notes": ["BoltzTraP2 interpolated the bands from 231 irreducible k-points. The sums over the Fermi surface are at 300 K, without spin–orbit coupling. The plasma frequency is Drude's, unscreened. All electrons are taken to have one mean free path λ, which isn't calculated. Correlations that make electrons heavier are left out."], "structure": {"cell": {"a": 4.318, "c": 5.859}, "sites": [["Sc", "1a", 0, 0, 0], ["Mg", "1b", 0, 0, 0.5], ["Rh", "2d", "1/3", "2/3", 0.3124], ["Ga", "2d", "1/3", "2/3", 0.7601]], "relaxed_in": "r²SCAN", "starting_structure": "a calculated one from the Alexandria database"}, "values": {"plasma_frequency_eV": 4.11, "rms_fermi_velocity_1e5_m_per_s": 6.45, "resistivity_times_mean_free_path_1e-16_ohm_m2": 19.2, "lowest_plasma_frequency_eV": 3.22, "highest_plasma_frequency_eV": 4.49, "resistivity_times_mean_free_path_along_best_axis_1e-16_ohm_m2": 16.3, "resistivity_times_mean_free_path_along_worst_axis_1e-16_ohm_m2": 30.1}, "ground_state": {"method": "r²SCAN", "program": "dft", "energy_above_hull_meV_per_atom": 61, "magnetic_order": "none"}, "notes_on_the_results": {"notes": ["The plasma frequency is 4.49 eV in the ab plane and 3.22 along c, with a root mean square of 4.11. On their own k-mesh, these sums have 0.25 states per eV and atom at the Fermi level.", "The resistivity times λ is 16.3 × 10⁻¹⁶ Ω m² in the ab plane and 30.1 along c, with a harmonic mean of 19.2."]}, "run_times": {"this_property": ["r²SCAN single point with band energies, 3 runs (6 atoms, 486 k-points): from 11 s (bands at 101 k-points) to 16 s (bands at 320 k-points) on 4 vCPUs (AMD EPYC), summing to 38 s.", "BoltzTraP2, band interpolation and Boltzmann transport, 2 runs (6 atoms, 5 bands): 8 s (101 irreducible k-points) and 10 s (231 irreducible k-points) on 4 vCPUs (AMD EPYC).", "Together these used 3.7 vCPU-minutes."]}}